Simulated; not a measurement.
{"formula": "Pt2CuZn", "space_group": "Fm-3m", "property": "optical response and colour of a metal", "method": {"name": "r²SCAN", "program": "dft", "known_error": "In our tests on 21 metals, its reflectance near 633 nm missed the measured one by 4 percentage points in the median, but by 19 to 28 in copper, TiN and AuAl₂, and in an earlier test by 38 in VN."}, "notes": ["The spectrum is that of independent particles, without local fields or spin–orbit coupling. The free electrons' damping isn't calculated, but taken as 0.1 eV. The transitions between bands are smeared by 0.1 eV, and their lifetimes, which would smooth peaks and dips, are left out.", "A reflectance is a flat surface's at normal incidence, and the colour is that of its mirror reflection in daylight. They and ε are means over polarisations. The film is free-standing and has that mean ε, and the sunlight is AM1.5G. The sphere is far smaller than the wavelength, and a value for a range is a mean over photon energy.", "r²SCAN puts the filled d bands of Cu too high, so any transitions from them begin too low, in a true metal by some tenths of an eV.", "The lowest plasmon is taken as the first energy at which ε₁ rises through zero with an ε₂ under 2, or under 5 if that zero is sharp. The strongest peak of energy loss can lie far higher. Over 8 eV ε₁ often grazes zero, so the plasmon can be many eV wide, and another zero could have counted. Its energy hasn't been tested against measurement."], "structure": {"cell": {"a": 6.029}, "sites": [["Pt", "8c", 0.25, 0.25, 0.25], ["Cu", "4a", 0, 0, 0], ["Zn", "4b", 0.5, 0.5, 0.5]], "relaxed_in": "r²SCAN", "starting_structure": "a calculated one from the Alexandria database"}, "values": {"unscreened_plasma_energy_of_free_electrons_eV": 5.92, "lowest_plasmon_eV": 17.69, "interband_onset_eV": null, "reflectance_percent": {"450 nm": 54, "550 nm": 60, "633 nm": 59, "650 nm": 59}, "permittivity_at_633_nm": {"ε1": -4.9, "ε2": 21}, "interband_ε2": {"0.5 eV": 11, "0.75 eV": 21, "1 eV": 33, "1.25 eV": 33, "1.5 eV": 28, "2 eV": 20, "3 eV": 11, "5 eV": 6.9}, "plasmonic_quality_−ε1/ε2_at_633_nm": 0.23, "colour_CIELAB": {"L*": 81, "a*": -2, "b*": 5, "C*": 5}, "sunlight_absorbed_by_an_opaque_piece_percent": 38, "daylight_through_a_10_nm_film_percent": 23, "absorption_of_a_small_sphere_in_water_um2_per_um3": {"400 to 700 nm": 18, "700 to 1350 nm": 4.7}, "mean_interband_ε2_from_800_to_2500_nm": 27}, "ground_state": {"method": "r²SCAN", "program": "dft", "energy_above_hull_meV_per_atom": 1, "magnetic_order": "none"}, "notes_on_the_results": {"notes": ["The mean ε₁ first rises through zero at 4.58 eV, but with an ε₂ of 6.0 that is too damped to count as a plasmon. The lowest zero that is sharp, or has little loss, is the plasmon at 17.69 eV.", "Up to 8 eV, the mean ε₂ of the transitions between bands has a local peak of 33 at 1.2 eV. It is already over 1 at 0.3 eV, the lowest energy that is looked at, so no onset is given. A clear window, in which it stays under 1 just above the plasmon, is looked for only where the plasmon lies under 5 eV.", "The absorption of a small sphere of it in water has no strong, clear peak between 0.5 and 5 eV, but rises to 58 μm² per μm³ by 5 eV. The sphere's plasmon needs ε₁ near −3.5 and a small ε₂."]}, "run_times": {"this_property": ["r²SCAN single point with independent-particle optics (4 atoms, 10×10×10 k-mesh, 63 bands, k·p interpolation between the k-points): 23 s on 4 vCPUs (AMD EPYC)."]}}